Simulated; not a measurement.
{"formula": "HoAgS2", "space_group": "P4_32_12", "property": "electric field gradients and quadrupole couplings", "method": {"name": "r²SCAN", "program": "our DFT code", "known_error": "In our tests on 74 crystals, 83 quadrupole couplings of various elements lay typically 10% from the measured ones, and within 25% four times in five, though small ones can be far off."}, "notes": ["The gradients are for atoms at rest. Vzz is the tensor's principal value of largest size. A coupling is the size of eQVzz/h, for the isotope's tabulated quadrupole moment Q (Stone, IAEA, INDC(NDS)-0833, 2021). A site's number counts its element's sites in the structure's order.", "Any hyperfine field from the 4f moments of Ho is left out.", "The remaining notes are on the crystal's structure and ground state.", "Ho is calculated as trivalent, with its 4f electrons held in the core, so their moment and levels are left out. Its PAW file is pslibrary's, regenerated with an added f projector that was set by agreement with VASP.", "r²SCAN puts Cu's and Ag's filled d levels too high, so such a compound's gap is typically 0.6 to 1.1 eV too narrow, and can close."], "structure": {"cell": {"a": 7.6, "c": 12.378}, "sites": [["Ag", "8b", 0.0165, 0.2612, 0.3137], ["Ho", "8b", 0.001, 0.2502, 0.872], ["S", "8b", 0.0187, 0.2312, 0.6508], ["S", "8b", 0.0226, 0.2722, 0.0926]], "relaxed_in": "r²SCAN", "starting_structure": "a calculated one from the Materials Project"}, "values": {"sites": {"Ag": {"Vzz_1e21_V_per_m2": -12.4, "asymmetry": 0.46}, "Ho": {"Vzz_1e21_V_per_m2": null}, "S1": {"Vzz_1e21_V_per_m2": 5.7, "asymmetry": 0.16, "Vzz_axis": "towards a neighbouring Ag", "isotope": "33S", "quadrupole_coupling_size_MHz": 9.57, "highest_NQR_line_MHz": 4.81}, "S2": {"Vzz_1e21_V_per_m2": 3.45, "asymmetry": 0.77, "Vzz_axis": "towards a neighbouring Ag", "isotope": "33S", "quadrupole_coupling_size_MHz": 5.78, "highest_NQR_line_MHz": 3.16}}}, "ground_state": {"method": "r²SCAN", "program": "our DFT code", "energy_above_hull_meV_per_atom": 0, "magnetic_order_without_4f_moments": "none"}, "notes_on_the_results": {"notes": ["In 10²¹ V/m², Vzz comes out as −2.41 (asymmetry 0.55) at Ho. That isn't given as a value, since the 4f electrons are frozen as a round shell, which leaves out their own gradient.", "By Löwdin's projections, S1's p orbital along the axis of Vzz holds 1.59 electrons, and the two across it 1.64 each on average; S2's p orbital along the axis of Vzz holds 1.61 electrons, and the two across it 1.64 each on average. These counts move charge from anions to cations, so they compare only between sites with like neighbours, and to about 0.03 electron. In our tests an imbalance of under 0.2 electron followed the gradient poorly.", "The remaining notes are on the crystal's structure and ground state.", "The crystal's relaxation began in space group P2_1 with 32 atoms in the primitive cell, and ended within 0.03 Å of the higher symmetry of space group P4_32_12."]}, "run_times": {"this_property": ["Our DFT code, r²SCAN single point with electric field gradients (32 atoms, 60 k-points): 41 s on 16 vCPUs (AMD EPYC).", "Our DFT code, r²SCAN single point (32 atoms, 60 k-points): 68 s on 16 vCPUs (AMD EPYC).", "Together these used 29 vCPU-minutes."]}}